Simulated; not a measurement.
{"formula": "Ca4CuZn", "space_group": "P4/mmm", "property": "plasma frequency and Fermi velocity", "method": {"name": "r²SCAN", "program": "The DFT code and BoltzTraP2 26.3.1", "known_error": "In our tests on 28 metals, its plasma frequencies missed the measured ones by 13% in the median and were mostly too high, most of all in the magnets Fe and FeSn, at 1.7 and 2.6 times the measured."}, "notes": ["BoltzTraP2 interpolated the bands from 1881 irreducible k-points. The sums over the Fermi surface are at 300 K, without spin–orbit coupling. The plasma frequency is Drude's, unscreened. All electrons are taken to have one mean free path λ, which isn't calculated. Correlations that make electrons heavier are left out.", "These are the figures of the magnetic order that is given, and can change much with that order."], "caution": "The crystal's structure or ground state is in some doubt; see the notes after the results.", "structure": {"cell": {"a": 3.653, "c": 13.214}, "sites": [["Ca", "2g", 0, 0, 0.3646], ["Ca", "2h", 0.5, 0.5, 0.1283], ["Cu", "1a", 0, 0, 0], ["Zn", "1d", 0.5, 0.5, 0.5]], "relaxed_in": "r²SCAN", "starting_structure": "a calculated one from the Alexandria database"}, "values": {"plasma_frequency_eV": 4.31, "rms_fermi_velocity_1e5_m_per_s": 5.27, "resistivity_times_mean_free_path_1e-16_ohm_m2": 15.6, "lowest_plasma_frequency_eV": 4.19, "highest_plasma_frequency_eV": 4.55, "resistivity_times_mean_free_path_along_best_axis_1e-16_ohm_m2": 15.2, "resistivity_times_mean_free_path_along_worst_axis_1e-16_ohm_m2": 15.9, "spin_polarisation_of_current_percent": -4}, "ground_state": {"method": "r²SCAN", "program": "dft", "energy_above_hull_meV_per_atom": 40, "magnetic_order": "ferromagnetic", "kind_of_order_is_decided_in_this_method": false}, "notes_on_the_results": {"notes": ["The plasma frequency is 4.19 eV in the ab plane and 4.55 along c, with a root mean square of 4.31.", "The resistivity times λ is 15.9 × 10⁻¹⁶ Ω m² in the ab plane and 15.2 along c, with a harmonic mean of 15.6.", "The mean plasma frequency is 2.98 eV for the majority spin and 3.11 eV for the minority spin, which add in squares. In these sums the two spins have 0.28 and 0.48 states per eV and atom, with root-mean-square velocities of 6.02 and 4.78 × 10⁵ m/s. With one relaxation time, the current's spin polarisation is 4%, in favour of the minority spin.", "The remaining notes are on the crystal's structure and ground state.", "The magnetic order is undecided, since no order with opposed spins was tried. DFT often gives a metal weak moments that the real one lacks, so this one's may not be real."]}, "run_times": {"this_property": ["r²SCAN single point with band energies, 10 runs (6 atoms, 484 k-points, spin-polarised): from 18 s (bands at 128 k-points) to 31 s (bands at 941 k-points) on 16 vCPUs, summing to 3.9 min.", "BoltzTraP2, band interpolation and Boltzmann transport, 5 runs (6 atoms, 10 bands): from 15 s (57 irreducible k-points) to 43 s (1,881 irreducible k-points) on 4 vCPUs (AMD EPYC), summing to 1.8 min.", "Together these used 70 vCPU-minutes."]}}